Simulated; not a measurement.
{"formula": "Ba2Rh3InSn4", "space_group": "P-4m2", "property": "Mössbauer parameters", "of": {"nucleus": "119Sn"}, "method": {"name": "r²SCAN", "program": "our DFT code", "known_error": "In our tests its isomer shifts missed 27 measured ones by 0.12 mm/s on average, and its splittings were typically a quarter off, and too large for tin(II)."}, "notes": ["The parameters are for atoms at rest. Velocities are for the γ ray of 23.87 keV. The splitting has the sign of eQVzz, for the excited level's tabulated quadrupole moment Q of −132 mb (Stone, IAEA, INDC(NDS)-0833, 2021). A site's number counts its element's sites in the structure's order.", "The isomer shift is against CaSnO₃ or SnO₂, from the density at the nucleus by a straight line that is fitted to the measured shifts of 27 sites. How well it ranks similar crystals hasn't been tested.", "Spin–orbit coupling is left out, which can move the gradients at and beside In and Sn. In our tests it moved some heavy elements' by next to nothing, and Bi's in Bi₂Se₃ by over half.", "Where the asymmetry is near 1, the signs and Vzz's axis say little."], "structure": {"cell": {"a": 4.686, "c": 11.242}, "sites": [["Ba", "2g", 0, 0.5, 0.2543], ["Rh", "1a", 0, 0, 0], ["Rh", "2g", 0, 0.5, 0.6174], ["In", "1b", 0.5, 0.5, 0], ["Sn", "1c", 0.5, 0.5, 0.5], ["Sn", "1d", 0, 0, 0.5], ["Sn", "2g", 0, 0.5, 0.8561]], "relaxed_in": "r²SCAN", "starting_structure": "a calculated one from the Alexandria database"}, "values": {"sites": {"Sn1": {"isomer_shift_mm_per_s": 1.82, "quadrupole_splitting_mm_per_s": 0.59, "Vzz_1e21_V_per_m2": -7.09, "asymmetry": 0, "Vzz_axis": "along c"}, "Sn2": {"isomer_shift_mm_per_s": 1.85, "quadrupole_splitting_mm_per_s": 0.61, "Vzz_1e21_V_per_m2": -7.35, "asymmetry": 0, "Vzz_axis": "along c"}, "Sn3": {"isomer_shift_mm_per_s": 1.92, "quadrupole_splitting_mm_per_s": 0.28, "Vzz_1e21_V_per_m2": -2.98, "asymmetry": 0.9, "Vzz_axis": "along c (towards a neighbouring Rh)"}}, "mean_isomer_shift_mm_per_s": 1.88}, "ground_state": {"method": "r²SCAN", "program": "our DFT code", "energy_above_hull_meV_per_atom": 96, "magnetic_order": "none"}, "repeats": [{"of": "a Mössbauer calculation", "report": ["Mössbauer parameters of ¹¹⁹Sn, by VASP in r²SCAN, for the crystal at rest and without moments. Every atom is held where it was in our DFT code's calculation of the quadrupole splitting.", "Sn1: quadrupole splitting +0.59 mm/s, from Vzz = −7.14 along c and η = 0.", "Sn2: quadrupole splitting +0.61 mm/s, from Vzz = −7.38 along c and η = 0.", "Sn3: quadrupole splitting +0.22 mm/s, from Vzz = −2.47 along c (towards a neighbouring Rh) and η = 0.58.", "Vzz is in 10²¹ V/m², and the splitting is for Q = −132 mb.", "Spin–orbit coupling is left out, which can move the gradients at and beside In and Sn.", "By ABINIT in r²SCAN, with every atom held where it was in our DFT code's calculation, the isomer shift of ¹¹⁹Sn is +1.81 mm/s at Sn1, +1.84 mm/s at Sn2 and +1.92 mm/s at Sn3, with a mean of +1.87. ABINIT freezes the core electrons, so it has a straight-line calibration of its own, which misses 27 measured sites by 0.12 mm/s on average.", "ABINIT's shift is for our DFT code's structure, and comes from a line of its own, fitted to nearly the same measured crystals. The number of sites follows from the structure, which the repeat holds, so it isn't checked."]}], "notes_on_the_results": {"notes": ["By Löwdin's projections, Sn1's valence shell holds 1.35 s and 2.57 p electrons, of which the p orbital along the axis of Vzz holds 0.93 electrons, and the two across it 0.82 each on average; Sn2's valence shell holds 1.36 s and 2.56 p electrons, of which the p orbital along the axis of Vzz holds 0.92 electrons, and the two across it 0.82 each on average; Sn3's valence shell holds 1.30 s and 2.69 p electrons, of which the p orbital along the axis of Vzz holds 0.90 electrons, and the two across it 0.90 each on average. These counts move charge from anions to cations, so they compare only between sites with like neighbours, and to about 0.03 electron. In our tests an imbalance of under 0.2 electron followed the gradient poorly. In a few test crystals an s electron was worth about +3.6 mm/s of shift, and a p electron −0.4."]}, "run_times": {"this_property": ["Our DFT code, r²SCAN single point with electric field gradients, 2 runs (10 atoms): 14 s (768 k-points) and 21 s (1,620 k-points) on 16 vCPUs (AMD EPYC).", "Our DFT code, r²SCAN single point (10 atoms, 384 k-points): 99 s on 4 vCPUs (Intel Xeon).", "Together these used 16 vCPU-minutes."]}}